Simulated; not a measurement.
{"material": "amorphous Nb₀.₆Hf₀.₄O₁.₄N₀.₆ on 4H-SiC", "family": "amorphous insulators on GaN and silicon carbide", "design": {"channel": "4H-SiC", "host": "Nb", "guest": "Hf", "share": 0.4, "nitrogen": 0.3}, "what": "one cell of amorphous Nb₀.₆Hf₀.₄O₁.₄N₀.₆", "formula": "Hf14Nb21N21O49", "method": "Quenched from the melt with the learned potential PET-MAD, which also gave the vibrations, and relaxed with its cell in r²SCAN (our DFT code). The gap with vibrations is from one snapshot, so its difference from the gap at rest is noisy. A gap is at Γ. It passes over one filled level for every 20 anions, and up to as many empty ones that are spread over fewer than ten atoms. Our DFT code is version 0.2.0, and VASP is version 6.6.1, in our patched build r10. PET-MAD gives forces in two ways, as the gradient of its energy and by a quicker direct prediction, which needn't agree with it. This cell was quenched with the gradient, and the glasses in the method's own check against measurements with the direct forces. The optical permittivity is from r²SCAN in VASP.", "check_against_measurements": {"summary": "Barriers for holes were compared with 18 photoemission values from three groups, mostly of simple oxides on GaN. A change of insulator within one group's values was 0.63 eV off, against 1.03 eV for predicting no change, but among the metal oxides alone it was hardly better than predicting no change. Barriers for electrons failed the same check (1.6 eV off, no better than no change), and oxynitrides, the interface's own dipole and the other properties are unchecked.", "properties": {"barrier for holes": {"bar": "missed, with an error in a change of 0.63 eV, where 0.5 was allowed and predicting no change gives 1.03", "least_change_taken_as_resolved": "0.65 eV"}}, "failed": {"barrier for electrons": "an error in a change of 1.63 eV, against a bar of 0.50 and 1.60 for predicting no change"}}, "known_limit": "Against 12 measured cases on GaN and SiC, ten of this method's conduction edges were within about 0.8 eV, as often high as low. MgO's was about 3 eV too low, and that of an oxide of Al and Ti 1.5 eV too high. So a change in the barrier for electrons between insulators was no better than predicting none.", "caveats": ["By our own rule, a cell is partly crystallised if its cations' strongest Bragg peak is over half a perfect crystal's. Glassy ones have 0.15 to 0.4 of it, and some lie between.", "The hybrid's gaps of these glasses can miss those of real films by about 2 eV either way. Silica's is 9.9 eV against a measured 8.9 (Afanas'ev and Stesmans, 2000), and MgO's barriers on GaN are 2.3 eV for holes and 0.1 for electrons, against a measured 1.2 and 2.8 (Supardan and colleagues, 2019)."], "quench_ps": 14.1, "partly_crystallised": false, "density_g_cm3": 6.218, "optical_permittivity_zz": 5.084, "gap_ev": {"r2scan": 2.627, "hse06": 3.425, "dielectric_dependent_pbe0": 3.77, "dielectric_dependent_pbe0_with_vibrations": 3.711}, "cations": {"Hf": {"anions_around": 6.214, "median_bond_angstrom": 2.131}, "Nb": {"anions_around": 5.714, "median_bond_angstrom": 1.997}}, "largest_force_left_ev_angstrom": 0.04, "structure_from_learned_potential": {"lattice_angstrom": [[11.463, 0.0, 0.0], [0.0, 11.463, 0.0], [0.0, 0.0, 11.463]], "sites_fractional": [["Nb", 0.6068, 0.368, 0.7558], ["N", 0.9929, 0.2381, 0.3386], ["Nb", 0.0197, 0.3217, 0.1849], ["Nb", 0.3607, 0.5814, 0.7645], ["Hf", 0.8818, 0.3404, 0.7481], ["O", 0.1281, 0.4389, 0.1125], ["O", 0.7727, 0.9838, 0.2376], ["Nb", 0.1831, 0.6888, 0.9489], ["Nb", 0.8188, 0.8516, 0.5674], ["O", 0.4724, 0.2375, 0.7944], ["Nb", 0.047, 0.8217, 0.373], ["O", 0.1868, 0.6083, 0.6918], ["N", 0.2485, 0.26, 0.9243], ["O", 0.534, 0.3896, 0.6176], ["O", 0.205, 0.1279, 0.7094], ["N", 0.4308, 0.8009, 0.2228], ["O", 0.098, 0.9546, 0.627], ["Hf", 0.9273, 0.5982, 0.1656], ["N", 0.0181, 0.0021, 0.2865], ["N", 0.4229, 0.0082, 0.4642], ["O", 0.7763, 0.1711, 0.3926], ["Nb", 0.4272, 0.6577, 0.3064], ["N", 0.9914, 0.4616, 0.2979], ["Hf", 0.9137, 0.7685, 0.9361], ["Hf", 0.2634, 0.0153, 0.572], ["O", 0.4191, 0.762, 0.4407], ["Nb", 0.8204, 0.6163, 0.7089], ["O", 0.3537, 0.2428, 0.5768], ["O", 0.7562, 0.4036, 0.4057], ["N", 0.7057, 0.9829, 0.5912], ["O", 0.8822, 0.8353, 0.4181], ["N", 0.8266, 0.7427, 0.1002], ["O", 0.4206, 0.9077, 0.9068], ["N", 0.7392, 0.467, 0.7202], ["Hf", 0.2494, 0.1201, 0.0543], ["N", 0.7931, 0.6817, 0.8468], ["O", 0.4645, 0.3995, 0.3872], ["Nb", 0.7618, 0.1438, 0.5585], ["Hf", 0.947, 0.0997, 0.9493], ["O", 0.9329, 0.7781, 0.666], ["O", 0.7701, 0.5801, 0.2579], ["O", 0.5952, 0.1673, 0.542], ["Hf", 0.1215, 0.7797, 0.669], ["Hf", 0.0343, 0.1267, 0.6364], ["O", 0.6585, 0.3876, 0.9336], ["Nb", 0.1491, 0.0981, 0.3161], ["O", 0.4219, 0.1057, 0.0141], ["N", 0.0448, 0.6991, 0.2666], ["Hf", 0.1177, 0.4566, 0.6491], ["O", 0.2782, 0.5945, 0.3078], ["O", 0.5146, 0.6515, 0.9954], ["O", 0.0592, 0.304, 0.712], ["O", 0.2904, 0.0361, 0.2197], ["Nb", 0.9157, 0.368, 0.4225], ["Nb", 0.8803, 0.1036, 0.2774], ["O", 0.5201, 0.8599, 0.6156], ["N", 0.7226, 0.7165, 0.5883], ["N", 0.2905, 0.7349, 0.8242], ["O", 0.9423, 0.106, 0.7784], ["O", 0.0722, 0.7858, 0.8498], ["Nb", 0.3605, 0.9195, 0.3434], ["O", 0.4002, 0.3976, 0.0793], ["O", 0.8929, 0.4269, 0.0994], ["N", 0.6014, 0.9089, 0.0414], ["Nb", 0.7596, 0.8928, 0.0986], ["Hf", 0.5366, 0.6924, 0.5658], ["N", 0.4869, 0.6927, 0.7424], ["O", 0.9044, 0.042, 0.5449], ["O", 0.4042, 0.5605, 0.5902], ["O", 0.6515, 0.3925, 0.16], ["O", 0.2669, 0.7671, 0.0574], ["Nb", 0.3863, 0.3951, 0.5214], ["N", 0.2059, 0.9213, 0.3972], ["Hf", 0.4516, 0.7983, 0.0431], ["Hf", 0.7665, 0.3058, 0.0467], ["O", 0.9633, 0.5098, 0.7387], ["Hf", 0.1206, 0.5698, 0.3867], ["N", 0.1617, 0.2179, 0.1781], ["Nb", 0.4032, 0.8417, 0.7548], ["O", 0.4815, 0.4742, 0.8405], ["N", 0.8983, 0.1898, 0.1301], ["O", 0.727, 0.2406, 0.7122], ["Nb", 0.5382, 0.0301, 0.6102], ["O", 0.6774, 0.1527, 0.005], ["O", 0.2171, 0.4472, 0.4926], ["Nb", 0.5611, 0.0503, 0.9474], ["O", 0.9968, 0.4811, 0.5165], ["O", 0.5735, 0.6048, 0.4071], ["O", 0.1081, 0.0543, 0.9841], ["N", 0.0981, 0.7173, 0.4923], ["O", 0.0235, 0.6467, 0.0164], ["O", 0.1535, 0.137, 0.4805], ["N", 0.863, 0.9432, 0.9757], ["Hf", 0.5381, 0.4844, 0.0262], ["O", 0.5218, 0.5623, 0.2009], ["O", 0.3918, 0.0211, 0.7015], ["Nb", 0.2519, 0.4013, 0.0137], ["O", 0.8835, 0.2788, 0.9113], ["O", 0.5916, 0.0305, 0.7896], ["N", 0.2537, 0.5355, 0.9178], ["Nb", 0.6501, 0.4911, 0.3027], ["O", 0.2858, 0.4044, 0.7165], ["O", 0.9014, 0.2654, 0.5737], ["Nb", 0.316, 0.2448, 0.7598], ["O", 0.2838, 0.8428, 0.6274]]}, "structure_after_r2scan": {"lattice_angstrom": [[11.486, 0.086, 0.113], [0.086, 11.037, -0.023], [0.113, -0.023, 11.646]], "sites_fractional": [["Nb", 0.6072, 0.3653, 0.767], ["N", 0.0066, 0.2257, 0.328], ["Nb", 0.0252, 0.3139, 0.1775], ["Nb", 0.3759, 0.5889, 0.7713], ["Hf", 0.8853, 0.3404, 0.7473], ["O", 0.1234, 0.4397, 0.1018], ["O", 0.7692, 0.9779, 0.2337], ["Nb", 0.1846, 0.6888, 0.9394], ["Nb", 0.8128, 0.8605, 0.5661], ["O", 0.4894, 0.2237, 0.8061], ["Nb", 0.0469, 0.8159, 0.379], ["O", 0.1976, 0.6197, 0.7139], ["N", 0.2614, 0.2438, 0.9134], ["O", 0.5355, 0.3914, 0.6317], ["O", 0.2026, 0.1256, 0.6971], ["N", 0.4123, 0.781, 0.2167], ["O", 0.0928, 0.9526, 0.6024], ["Hf", 0.9338, 0.5988, 0.1603], ["N", 0.0208, 0.9897, 0.2801], ["N", 0.4215, 0.0166, 0.4398], ["O", 0.7999, 0.1818, 0.3905], ["Nb", 0.424, 0.6422, 0.3114], ["N", 0.992, 0.4553, 0.2946], ["Hf", 0.9126, 0.7687, 0.9325], ["Hf", 0.2617, 0.0128, 0.5636], ["O", 0.4098, 0.761, 0.4347], ["Nb", 0.8132, 0.622, 0.7099], ["O", 0.3774, 0.2295, 0.5685], ["O", 0.7635, 0.4114, 0.4153], ["N", 0.6861, 0.9932, 0.5756], ["O", 0.8802, 0.8327, 0.4217], ["N", 0.8204, 0.7395, 0.0941], ["O", 0.3625, 0.9587, 0.9452], ["N", 0.7408, 0.4635, 0.7305], ["Hf", 0.2602, 0.0928, 0.037], ["N", 0.7879, 0.6878, 0.8477], ["O", 0.4677, 0.4155, 0.3947], ["Nb", 0.7574, 0.1517, 0.5577], ["Hf", 0.944, 0.0971, 0.9447], ["O", 0.9244, 0.7886, 0.6675], ["O", 0.7798, 0.587, 0.2615], ["O", 0.6034, 0.1938, 0.512], ["Hf", 0.1138, 0.7832, 0.6646], ["Hf", 0.0333, 0.1292, 0.6311], ["O", 0.6558, 0.3877, 0.9418], ["Nb", 0.1465, 0.0945, 0.3072], ["O", 0.4353, 0.1448, 0.0504], ["N", 0.0487, 0.6948, 0.2712], ["Hf", 0.1272, 0.4631, 0.6526], ["O", 0.2783, 0.5723, 0.3051], ["O", 0.5079, 0.6571, 0.0028], ["O", 0.0619, 0.3097, 0.7102], ["O", 0.287, 0.0181, 0.2067], ["Nb", 0.9214, 0.357, 0.4174], ["Nb", 0.8829, 0.0951, 0.2694], ["O", 0.5028, 0.8767, 0.6051], ["N", 0.7174, 0.7208, 0.5914], ["N", 0.3285, 0.7479, 0.8622], ["O", 0.9476, 0.1096, 0.7752], ["O", 0.075, 0.7893, 0.8433], ["Nb", 0.3553, 0.9093, 0.3277], ["O", 0.395, 0.4059, 0.0809], ["O", 0.8944, 0.4263, 0.0984], ["N", 0.5764, 0.9124, 0.0603], ["Nb", 0.7452, 0.8914, 0.0934], ["Hf", 0.5337, 0.7046, 0.5654], ["N", 0.4994, 0.7069, 0.7426], ["O", 0.8951, 0.0375, 0.5557], ["O", 0.4062, 0.5702, 0.599], ["O", 0.6603, 0.3885, 0.1695], ["O", 0.2393, 0.7557, 0.0694], ["Nb", 0.3944, 0.3957, 0.5297], ["N", 0.2071, 0.9149, 0.3958], ["Hf", 0.4176, 0.8017, 0.038], ["Hf", 0.7678, 0.3056, 0.0488], ["O", 0.9632, 0.5214, 0.7242], ["Hf", 0.1227, 0.5559, 0.3852], ["N", 0.165, 0.2088, 0.1634], ["Nb", 0.4245, 0.8683, 0.7674], ["O", 0.4834, 0.4777, 0.8461], ["N", 0.9017, 0.1827, 0.125], ["O", 0.7291, 0.2317, 0.7118], ["Nb", 0.5189, 0.056, 0.564], ["O", 0.6839, 0.1435, 0.0033], ["O", 0.2308, 0.4486, 0.502], ["Nb", 0.547, 0.0568, 0.9702], ["O", 0.0159, 0.4578, 0.5107], ["O", 0.5801, 0.6142, 0.4079], ["O", 0.1021, 0.0494, 0.9782], ["N", 0.0983, 0.7037, 0.4972], ["O", 0.0235, 0.648, 0.0127], ["O", 0.1572, 0.1384, 0.4708], ["N", 0.8503, 0.9426, 0.9716], ["Hf", 0.5388, 0.4884, 0.0396], ["O", 0.5335, 0.5627, 0.2058], ["O", 0.3996, 0.0495, 0.6876], ["Nb", 0.2525, 0.3923, 0.0101], ["O", 0.8826, 0.2825, 0.9098], ["O", 0.5514, 0.9594, 0.8266], ["N", 0.2521, 0.5253, 0.9118], ["Nb", 0.6626, 0.4961, 0.3089], ["O", 0.2948, 0.3912, 0.7127], ["O", 0.9041, 0.2647, 0.575], ["Nb", 0.3295, 0.226, 0.7588], ["O", 0.2785, 0.8575, 0.6632]]}, "run_times": ["r²SCAN and HSE06 on the channel's crystal in our DFT code (8 atoms): 8 s on 16 vCPUs (Intel Xeon).", "melt and quench of the insulator on the channel with PET-MAD, 10 runs (274 atoms): 1,014 to 1,806 s each on 16 vCPUs (AMD EPYC, Intel Xeon).", "r²SCAN relaxation of the stack in our DFT code, 10 runs (370 atoms): 288 to 657 s each on 16 vCPUs (AMD EPYC, Intel Xeon).", "melt, quench and vibrations of the glass with PET-MAD, on its energy's gradient, 6 runs (105 atoms): 4,438 to 4,588 s each on 4 vCPUs (AMD EPYC).", "r²SCAN relaxation of the glass in our DFT code, 6 runs (105 atoms): 163 to 888 s each on 16 vCPUs (AMD EPYC, Intel Xeon).", "levels of the glass in our DFT code, once with HSE06 and twice with dielectric-dependent PBE0, 6 runs (105 atoms): 333 to 577 s each on 16 vCPUs (AMD EPYC, Intel Xeon)."]}